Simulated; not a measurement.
{"formula": "Ga2SnBi2", "space_group": "P4/mbm", "property": "Bader charges", "method": {"name": "r²SCAN+rVV10, with Bader's analysis of the density", "program": "our DFT code", "known_error": "In our tests on over 100 crystals, our DFT code's and VASP's mean charges of an element differed by 0.01 e in the median, and by about 0.3 e at most, in perchlorates, where our DFT code's match a calculation with all the electrons."}, "notes": ["A Bader charge is not an oxidation state: in a salt it's usually smaller, and in an alloy it also counts how the atoms share the space.", "Our own script averages the atoms' charges, and gives any maximum of the density on a bond between two like atoms of a non-metal or metalloid to those atoms.", "Electrons between the atoms, as in an electride, count as an atom's unless the density has a maximum there.", "The values leave out spin–orbit coupling."], "values": {"mean_charges_e": {"Ga": 0.08, "Sn": 0.12, "Bi": -0.14}, "mean_basin_volumes_Å3": {"Ga": 21.0, "Sn": 30.4, "Bi": 30.4}}, "structure": {"cell": {"a": 8.906, "c": 3.364}, "sites": [["Ga", "4g", 0.1065, 0.6065, 0], ["Sn", "2b", 0, 0, 0.5], ["Bi", "4h", 0.3084, 0.8084, 0.5]], "relaxed_in": "r²SCAN+rVV10", "starting_structure": "a calculated one from the Alexandria database"}, "ground_state": {"method": "r²SCAN+rVV10", "program": "our DFT code", "energy_above_hull_meV_per_atom": 206, "magnetic_order": "none"}, "run_times": {"this_property": ["Our DFT code, r²SCAN+rVV10 single point with Bader charges (10 atoms, 324 k-points): 38 s on 4 vCPUs (AMD EPYC)."]}}